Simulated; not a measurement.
{"material": "amorphous Nb₀.₆Be₀.₄O₁.₆₃N₀.₁₈ on GaN", "family": "amorphous insulators on GaN and silicon carbide", "design": {"channel": "GaN", "host": "Nb", "guest": "Be", "share": 0.4, "nitrogen": 0.1}, "what": "one cell of amorphous Nb₀.₆Be₀.₄O₁.₆₃N₀.₁₈", "formula": "Be16Nb24N8O64", "method": "Quenched from the melt with the learned potential PET-MAD, which also gave the vibrations, and relaxed with its cell in r²SCAN (our DFT code). The gap with vibrations is from one snapshot, so its difference from the gap at rest is noisy. A gap is at Γ. It passes over one filled level for every 20 anions, and up to as many empty ones that are spread over fewer than ten atoms. The optical permittivity is from r²SCAN in VASP.", "check_against_measurements": {"summary": "Barriers for holes were compared with 18 photoemission values from three groups, mostly of simple oxides on GaN. A change of insulator within one group's values was 0.63 eV off, against 1.03 eV for predicting no change, but among the metal oxides alone it was hardly better than predicting no change. Barriers for electrons failed the same check (1.6 eV off, no better than no change), and oxynitrides, the interface's own dipole and the other properties are unchecked.", "properties": {"barrier for holes": {"bar": "missed, with an error in a change of 0.63 eV, where 0.5 was allowed and predicting no change gives 1.03", "least_change_taken_as_resolved": "0.65 eV"}}, "failed": {"barrier for electrons": "an error in a change of 1.63 eV, against a bar of 0.50 and 1.60 for predicting no change"}}, "known_limit": "Against 12 measured cases on GaN and SiC, ten of this method's conduction edges were within about 0.8 eV, as often high as low. MgO's was about 3 eV too low, and that of an oxide of Al and Ti 1.5 eV too high. So a change in the barrier for electrons between insulators was no better than predicting none.", "caveats": ["By our own rule, a cell is partly crystallised if its cations' strongest Bragg peak is over half a perfect crystal's. Glassy ones have 0.15 to 0.4 of it, and some lie between.", "The hybrid's gaps of these glasses can miss those of real films by about 2 eV either way. Silica's is 9.9 eV against a measured 8.9 (Afanas'ev and Stesmans, 2000), and MgO's barriers on GaN are 2.3 eV for holes and 0.1 for electrons, against a measured 1.2 and 2.8 (Supardan and colleagues, 2019)."], "quench_ps": 14.4, "partly_crystallised": false, "gap_ev": {"r2scan": 3.132, "hse06": 4.091, "dielectric_dependent_pbe0": 4.89, "dielectric_dependent_pbe0_with_vibrations": 4.578}, "cations": {"Be": {"anions_around": 3.562, "median_bond_angstrom": 1.588}, "Nb": {"anions_around": 5.125, "median_bond_angstrom": 1.946}}, "largest_force_left_ev_angstrom": 0.042, "structure_from_learned_potential": {"lattice_angstrom": [[11.662, 0.0, 0.0], [0.0, 11.662, 0.0], [0.0, 0.0, 11.662]], "sites_fractional": [["Nb", 0.8021, 0.8887, 0.5013], ["Be", 0.9047, 0.1026, 0.206], ["O", 0.9107, 0.6794, 0.7836], ["Nb", 0.3001, 0.4847, 0.2183], ["N", 0.3013, 0.4414, 0.6266], ["O", 0.6299, 0.4492, 0.4272], ["Nb", 0.2517, 0.0877, 0.6853], ["Nb", 0.4813, 0.709, 0.9074], ["Nb", 0.6387, 0.4562, 0.7818], ["O", 0.1179, 0.5391, 0.4529], ["Nb", 0.2782, 0.2543, 0.0456], ["O", 0.2812, 0.3255, 0.8958], ["O", 0.3128, 0.0239, 0.8129], ["O", 0.9317, 0.1547, 0.6799], ["O", 0.7514, 0.7838, 0.6247], ["O", 0.719, 0.3107, 0.2857], ["O", 0.2106, 0.6111, 0.2389], ["O", 0.5284, 0.9784, 0.7579], ["O", 0.4238, 0.8066, 0.7897], ["Nb", 0.3445, 0.3345, 0.7426], ["O", 0.5028, 0.5707, 0.8495], ["O", 0.8213, 0.5524, 0.2898], ["O", 0.9451, 0.3996, 0.3952], ["Nb", 0.7705, 0.2001, 0.6309], ["O", 0.8243, 0.8678, 0.9405], ["Nb", 0.4047, 0.1385, 0.3116], ["N", 0.1882, 0.7459, 0.5952], ["O", 0.6436, 0.5424, 0.1834], ["O", 0.7471, 0.263, 0.4936], ["O", 0.7938, 0.0322, 0.5474], ["O", 0.6557, 0.7582, 0.8673], ["Nb", 0.9957, 0.8697, 0.3151], ["Nb", 0.1745, 0.7424, 0.9645], ["Be", 0.6148, 0.0675, 0.7316], ["O", 0.4849, 0.8494, 0.5692], ["O", 0.019, 0.7341, 0.2458], ["Nb", 0.672, 0.5706, 0.3461], ["Nb", 0.3634, 0.3258, 0.4837], ["O", 0.8027, 0.668, 0.0825], ["Be", 0.5319, 0.6147, 0.1619], ["Be", 0.0365, 0.6492, 0.7505], ["Nb", 0.7142, 0.7797, 0.0286], ["O", 0.2835, 0.978, 0.5595], ["O", 0.7298, 0.3335, 0.7189], ["O", 0.215, 0.3921, 0.1156], ["O", 0.8402, 0.4363, 0.1077], ["Be", 0.6477, 0.3137, 0.4078], ["O", 0.1534, 0.2176, 0.7121], ["N", 0.1583, 0.1493, 0.0457], ["Nb", 0.0504, 0.035, 0.0264], ["Be", 0.5057, 0.1572, 0.539], ["O", 0.7384, 0.0886, 0.7806], ["O", 0.0763, 0.5615, 0.6609], ["O", 0.6074, 0.1461, 0.6265], ["Be", 0.9799, 0.0346, 0.7358], ["Be", 0.1001, 0.653, 0.1851], ["O", 0.8316, 0.2755, 0.9396], ["Be", 0.4274, 0.9481, 0.8453], ["Nb", 0.8622, 0.3577, 0.2572], ["N", 0.5043, 0.2663, 0.4341], ["Be", 0.7991, 0.3946, 0.9888], ["O", 0.6427, 0.6763, 0.4776], ["O", 0.4175, 0.169, 0.9984], ["O", 0.4235, 0.5359, 0.1424], ["N", 0.9721, 0.8672, 0.4896], ["O", 0.3007, 0.0282, 0.2696], ["O", 0.4596, 0.0586, 0.4586], ["O", 0.2773, 0.2172, 0.414], ["O", 0.3845, 0.8546, 0.3838], ["O", 0.1606, 0.8851, 0.3773], ["Nb", 0.97, 0.4831, 0.5311], ["Be", 0.2799, 0.9162, 0.331], ["N", 0.6621, 0.1058, 0.0016], ["O", 0.3662, 0.2527, 0.1975], ["O", 0.6461, 0.9065, 0.415], ["O", 0.5587, 0.7069, 0.0579], ["O", 0.0931, 0.6453, 0.0532], ["Nb", 0.4808, 0.7363, 0.4445], ["O", 0.9431, 0.2312, 0.2192], ["Be", 0.4943, 0.8692, 0.6957], ["Be", 0.0269, 0.2475, 0.6762], ["O", 0.6707, 0.5723, 0.6845], ["Be", 0.7277, 0.6444, 0.5864], ["N", 0.5372, 0.0669, 0.2233], ["Be", 0.4079, 0.9438, 0.4996], ["O", 0.6786, 0.8914, 0.1408], ["O", 0.1323, 0.8924, 0.013], ["O", 0.7919, 0.0795, 0.2792], ["O", 0.4691, 0.9272, 0.9749], ["Nb", 0.6737, 0.9815, 0.2763], ["O", 0.375, 0.6374, 0.5021], ["O", 0.9864, 0.0577, 0.8788], ["Nb", 0.8182, 0.8037, 0.7843], ["O", 0.8915, 0.0759, 0.0697], ["O", 0.0101, 0.9973, 0.214], ["O", 0.9741, 0.3596, 0.6276], ["N", 0.3713, 0.2087, 0.6367], ["Nb", 0.8039, 0.1234, 0.9315], ["O", 0.1018, 0.9963, 0.6731], ["O", 0.7166, 0.4688, 0.9172], ["Be", 0.7792, 0.5525, 0.1516], ["O", 0.4987, 0.3634, 0.771], ["O", 0.3357, 0.4462, 0.3719], ["Nb", 0.1323, 0.8822, 0.5483], ["O", 0.1277, 0.7135, 0.8208], ["O", 0.8449, 0.5775, 0.5434], ["O", 0.3298, 0.7047, 0.9783], ["Nb", 0.5199, 0.0592, 0.0526], ["O", 0.8302, 0.8637, 0.3285], ["O", 0.9045, 0.9178, 0.728], ["Nb", 0.2183, 0.5846, 0.5639], ["O", 0.5259, 0.6716, 0.2977]]}, "structure_after_r2scan": {"lattice_angstrom": [[11.303, 0.155, -0.015], [0.155, 11.746, 0.054], [-0.015, 0.054, 11.902]], "sites_fractional": [["Nb", 0.7923, 0.8834, 0.5041], ["Be", 0.9078, 0.1034, 0.2026], ["O", 0.9125, 0.6744, 0.7841], ["Nb", 0.3034, 0.4563, 0.2134], ["N", 0.2984, 0.4408, 0.6203], ["O", 0.6303, 0.4542, 0.424], ["Nb", 0.2565, 0.0852, 0.6861], ["Nb", 0.4808, 0.7131, 0.9113], ["Nb", 0.6353, 0.462, 0.7837], ["O", 0.1154, 0.5433, 0.4509], ["Nb", 0.2716, 0.2467, 0.0378], ["O", 0.2864, 0.2985, 0.8878], ["O", 0.3295, 0.0263, 0.8094], ["O", 0.933, 0.1521, 0.6766], ["O", 0.7489, 0.7807, 0.6304], ["O", 0.7251, 0.3115, 0.2885], ["O", 0.1763, 0.5521, 0.235], ["O", 0.5484, 0.9675, 0.7527], ["O", 0.4296, 0.8071, 0.7881], ["Nb", 0.3398, 0.3286, 0.7345], ["O", 0.501, 0.5742, 0.8547], ["O", 0.8305, 0.5507, 0.2901], ["O", 0.9516, 0.3928, 0.3952], ["Nb", 0.769, 0.2068, 0.632], ["O", 0.8315, 0.8585, 0.944], ["Nb", 0.411, 0.15, 0.3113], ["N", 0.1822, 0.7488, 0.593], ["O", 0.6438, 0.5446, 0.1906], ["O", 0.7485, 0.2666, 0.4951], ["O", 0.7842, 0.0234, 0.5535], ["O", 0.6603, 0.7525, 0.8736], ["Nb", 0.9957, 0.8718, 0.3152], ["Nb", 0.1671, 0.7342, 0.9626], ["Be", 0.6211, 0.0672, 0.7265], ["O", 0.4857, 0.8511, 0.5675], ["O", 0.0409, 0.7384, 0.2571], ["Nb", 0.6778, 0.5751, 0.3486], ["Nb", 0.359, 0.3325, 0.4795], ["O", 0.8037, 0.6742, 0.0971], ["Be", 0.5283, 0.6181, 0.1669], ["Be", 0.0391, 0.6366, 0.7499], ["Nb", 0.7145, 0.7825, 0.032], ["O", 0.2836, 0.9819, 0.5619], ["O", 0.7275, 0.3377, 0.7179], ["O", 0.2152, 0.3878, 0.0891], ["O", 0.8422, 0.4389, 0.1094], ["Be", 0.6497, 0.3177, 0.4074], ["O", 0.1568, 0.2191, 0.7113], ["N", 0.1469, 0.1425, 0.0404], ["Nb", 0.0424, 0.0285, 0.0245], ["Be", 0.5024, 0.1601, 0.5373], ["O", 0.7391, 0.1012, 0.7823], ["O", 0.0737, 0.5569, 0.6543], ["O", 0.6065, 0.1484, 0.6254], ["Be", 0.9745, 0.0329, 0.7406], ["Be", 0.0906, 0.6389, 0.1876], ["O", 0.8368, 0.285, 0.9417], ["Be", 0.4449, 0.9445, 0.8417], ["Nb", 0.8706, 0.3571, 0.2568], ["N", 0.5059, 0.2676, 0.4316], ["Be", 0.8033, 0.4026, 0.9908], ["O", 0.6456, 0.6823, 0.4766], ["O", 0.4069, 0.1426, 0.0311], ["O", 0.4153, 0.5422, 0.1512], ["N", 0.9657, 0.8666, 0.4899], ["O", 0.3033, 0.0429, 0.2705], ["O", 0.4572, 0.0639, 0.4562], ["O", 0.2699, 0.228, 0.4126], ["O", 0.379, 0.8648, 0.3858], ["O", 0.1534, 0.9106, 0.3854], ["Nb", 0.9707, 0.4793, 0.5275], ["Be", 0.2749, 0.9375, 0.3366], ["N", 0.6536, 0.1176, 0.9954], ["O", 0.3606, 0.2759, 0.2053], ["O", 0.639, 0.909, 0.4106], ["O", 0.5595, 0.706, 0.0614], ["O", 0.0822, 0.6507, 0.0589], ["Nb", 0.4795, 0.7437, 0.4411], ["O", 0.9508, 0.2285, 0.2166], ["Be", 0.5017, 0.8645, 0.6918], ["Be", 0.027, 0.2459, 0.6736], ["O", 0.6652, 0.5733, 0.6827], ["Be", 0.7258, 0.645, 0.5881], ["N", 0.5469, 0.0763, 0.2287], ["Be", 0.4087, 0.9492, 0.4984], ["O", 0.671, 0.9064, 0.1325], ["O", 0.1261, 0.8884, 0.9914], ["O", 0.8051, 0.0752, 0.2884], ["O", 0.488, 0.9164, 0.9675], ["Nb", 0.6823, 0.9816, 0.2773], ["O", 0.3765, 0.6424, 0.4982], ["O", 0.9716, 0.0613, 0.879], ["Nb", 0.8175, 0.8003, 0.7885], ["O", 0.8805, 0.0798, 0.0699], ["O", 0.0105, 0.9888, 0.2023], ["O", 0.9716, 0.3567, 0.6242], ["N", 0.375, 0.2072, 0.6318], ["Nb", 0.8037, 0.1368, 0.9292], ["O", 0.103, 0.9959, 0.6816], ["O", 0.7216, 0.4754, 0.9131], ["Be", 0.7814, 0.5534, 0.157], ["O", 0.4936, 0.3687, 0.7711], ["O", 0.3405, 0.4521, 0.3724], ["Nb", 0.1254, 0.8884, 0.5528], ["O", 0.1367, 0.6859, 0.8225], ["O", 0.8409, 0.5755, 0.537], ["O", 0.3288, 0.7101, 0.9861], ["Nb", 0.5326, 0.0423, 0.0601], ["O", 0.8268, 0.8539, 0.3271], ["O", 0.9029, 0.9152, 0.7346], ["Nb", 0.2178, 0.5878, 0.5591], ["O", 0.5278, 0.6808, 0.298]]}, "run_times": ["r²SCAN and HSE06 on the channel's crystal in our DFT code (4 atoms): 11 s on 16 vCPUs (Intel Xeon).", "melt, quench and vibrations of the glass with PET-MAD, 6 runs (112 atoms): 2,159 to 2,585 s each on 4 vCPUs (AMD EPYC).", "r²SCAN relaxation of the glass in our DFT code, 6 runs (112 atoms): 239 to 349 s each on 16 vCPUs (Intel Xeon).", "levels of the glass in our DFT code, once with HSE06 and twice with dielectric-dependent PBE0, 6 runs (112 atoms): 391 to 538 s each on 16 vCPUs (Intel Xeon).", "melt and quench of the insulator on the channel with PET-MAD, 10 runs (289 atoms): 562 to 2,590 s each on 16 vCPUs (AMD EPYC, Intel Xeon).", "r²SCAN relaxation of the stack in our DFT code, 10 runs (379 atoms): 465 to 917 s each on 16 vCPUs (Intel Xeon)."]}